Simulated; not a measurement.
{"formula": "TlPdIO6", "space_group": "P312", "property": "refractive index and optical absorption", "method": {"name": "r²SCAN by independent particles, moved to HSE06's gap, without excitons, local fields, phonons or spin–orbit coupling", "program": "dft", "known_error": "In our tests on 54 crystals with direct gaps over 1.2 eV, it missed the refractive index measured below the gap by 3% on average, while Abbe numbers were about a quarter too high, and absorption near the edge was often only half the measured."}, "notes": ["If p, d or f levels of Tl and I form a band edge, spin–orbit coupling mixes them, which can brighten a weak or forbidden transition, though not one that parity forbids.", "The onsets share the error of HSE06's gap. We have no test on such crystals, and in our tests on nine compounds of Pd, Pt or Ir without moments, none an oxide, fluoride or chloride, HSE06 missed the measured gap by 0.3 eV on average, either way.", "In our tests on five halides of Tl or Pb, HSE06's gap with the coupling was 0.4 to 1.0 eV narrower than the measured one.", "Coordinates of k are in the reciprocal axes of the conventional cell.", "The remaining notes are on the crystal's structure and ground state.", "In our tests on compounds of Rh, Ir, Pd, Pt or Au with oxygen or a halogen, the gap in r²SCAN was typically 30 to 50% narrower than HSE06's, which may itself be too wide."], "structure": {"cell": {"a": 5.158, "c": 6.268}, "sites": [["Tl", "1a", 0, 0, 0], ["Pd", "1d", "1/3", "2/3", 0.5], ["I", "1f", "2/3", "1/3", 0.5], ["O", "6l", 0.3777, 0.0148, 0.6714]], "relaxed_in": "r²SCAN", "starting_structure": "a calculated one from the Alexandria database"}, "values": {"refractive_index_at_long_wavelengths": 2.3, "electronic_permittivity": 5.28, "refractive_index_at_589_nm": 2.52, "refractive_index_at_589_nm_by_polarisation": {"across c": 2.59, "along c": 2.39}, "birefringence_at_long_wavelengths": 0.169, "birefringence_at_589_nm": 0.2, "abbe_number": null, "onset_of_direct_absorption_at_1_per_μm_eV": 2.68, "onset_above_band_gap_eV": 0.44, "onset_of_direct_absorption_at_10_per_μm_eV": 2.78, "direct_absorption_at_589_nm_per_μm": 0, "efficiency_of_an_ideal_solar_cell_0.5_μm_thick_by_direct_absorption_percent": 7.4}, "ground_state": {"method": "r²SCAN", "program": "dft", "energy_above_hull_meV_per_atom": 61, "magnetic_order": "none"}, "notes_on_the_results": {"notes": ["Every transition is moved up by 0.76 eV, which makes the least direct gap 2.68 eV, as in HSE06. The band gap in HSE06 is 2.24 eV, and without phonons nothing is absorbed between the two.", "The transition across r²SCAN's least direct gap, at a point near k = (0.62, −0.25, 0.33), is weak: its Kane energy 2|p|²/m is 0.12 eV, as a mean over polarisations (0.14 across c and 0.09 along c). The first transition at that point whose mean Kane energy is 1 eV or more lies 2.31 eV higher. But absorption is strong just above that gap, so the transition across the least direct gap doesn't describe the edge.", "Up to 10 eV, the mean ε₂, smoothed by 0.1 eV, has 7 peaks, of which the lowest in energy and the most prominent are 6.3 at 3.4 eV, 4.8 at 3.9 eV, 7.2 at 4.4 eV and 4.5 at 5.4 eV.", "The mean index rises by 0.3060 from 656 to 486 nm, for an Abbe number of 5.0, which doesn't count, since the crystal absorbs at or near those wavelengths.", "Sunlight (AM1.5G) offers 9.9 mA/cm² above the band gap of 2.24 eV, of which a film 500 nm thick on a mirror, with no reflection at its front, absorbs 4.2 by direct transitions. With only the radiative loss of a perfect absorber with that gap, a film's efficiency would be 7.4%. With so indirect a gap a real film also absorbs with a phonon's help, as silicon does, and could be far more efficient."]}, "run_times": {"this_property": ["HSE06 single point with band energies (9 atoms, 81 k-points, bands at 6 k-points): 31 s on 16 vCPUs (Intel Xeon).", "r²SCAN single point with independent-particle optics (9 atoms, 150 k-points, 75-point k-mesh for the optics, 78 bands, k·p interpolation between the k-points): 43 s on 4 vCPUs (Intel Xeon).", "r²SCAN single point with independent-particle optics (9 atoms, 150 k-points, 1 k-point for the optics, 19 empty bands): 19 s on 4 vCPUs (Intel Xeon).", "Together these used 12 vCPU-minutes."]}}